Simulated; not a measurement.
{"formula": "Zr2V2C3", "space_group": "C2/m", "property": "orbital make-up of the electronic states", "method": {"name": "r²SCAN, with Löwdin's projections of the states", "program": "our DFT code", "known_error": "In our tests on 61 crystals, our DFT code and VASP agreed within 0.05 eV on a centre and 1 point on a share nine times in ten, but another choice of orbitals often changes a share by 10 to 60% of itself, and typically moves a centre by 0.1 eV, or by 0.3 for an early metal's d and 0.7 for a metal's p."}, "notes": ["Our DFT code projects the states on free atoms' orbitals, made orthogonal by Löwdin's method, and our own script averages over energy, so counts and shares are approximate.", "A shell's centre is the mean energy of the middle 80% of its filled states, over all its element's atoms, and its marks are the means around their 10% and 90% points. Its count includes its share of the bonds, so a formally empty shell has one too.", "Energies are from the Fermi level, and states are counted down to −17 eV. A shell may have gaps between its marks, so its centre is a mean and needn't be a level. Weight in a distant band can pull a mark far out, and the centre too.", "Densities of states are of both spins, and are converged to about 5%, except beside narrow peaks and in dips. Those at the Fermi level are averaged over about 0.1 eV, so beside a steep edge they take in its tail.", "The rest of the states lies in shells that aren't named, such as most elements' outer s, or in no orbital, as between the atoms. Most metals' empty p shells aren't projected on, so their neighbours' counts and shares take in part of that weight."], "values": {"filled_shells": {"Zr 4d": {"electrons_per_atom": 2.9, "centre_eV": null, "lower_mark_eV": null, "upper_mark_eV": -0.8}, "V 3d": {"electrons_per_atom": 3.8, "centre_eV": -2.74, "lower_mark_eV": -6.7, "upper_mark_eV": -0.5}, "C 2p": {"electrons_per_atom": 3.3, "centre_eV": -3.83, "lower_mark_eV": -5.4, "upper_mark_eV": -2.2}}, "states_at_the_fermi_level_per_eV_per_atom": 0.45, "mean_states_per_eV_per_atom_in_ranges_from_the_fermi_level": {"−1.5 to 0 eV": 0.48, "−0.3 to 0 eV": 0.32, "0 to 0.3 eV": 0.54, "0 to 1.5 eV": 0.57}, "shares_at_the_fermi_level_percent": {"V 3d": 59, "Zr 4d": 27, "C 2p": 10, "the rest": 4}, "states_at_the_fermi_level_per_eV_per_atom_of_its_element": {"Zr 4d": 0.42, "V 3d": 0.93, "C 2p": 0.1}}, "structure": {"cell": {"a": 10.892, "b": 3.213, "c": 5.299, "beta": 110.07}, "sites": [["Zr", "4i", 0.3818, 0, 0.6889], ["V", "4i", 0.1468, 0, 0.8562], ["C", "2a", 0, 0, 0], ["C", "4i", 0.2669, 0, 0.2441]], "relaxed_in": "r²SCAN", "starting_structure": "a calculated one from the Open Quantum Materials Database"}, "ground_state": {"method": "r²SCAN", "program": "our DFT code", "energy_above_hull_meV_per_atom": 82, "magnetic_order": "none"}, "notes_on_the_results": {"notes": ["Part of Zr 4d lies far down, among the s bands, which pull its lower mark down to −8.8 eV, and can pull its centre too, which comes out at −3.21 eV, so neither is given as a value.", "Within 1.5 eV of the Fermi level the density of states, per eV and atom and averaged over about 0.1 eV, is highest (0.96) at the upper end of that range. Within 1.5 eV of the Fermi level it is lowest (0.27) at −0.25 eV.", "The remaining notes are on the crystal's structure and ground state.", "Another structure of this formula, one from Alexandria in space group C2/m too but with its atoms arranged differently, lies 78 meV per atom below the crystal."]}, "run_times": {"this_property": ["Our DFT code, r²SCAN single point with density of states (7 atoms, 1,008 k-points, 5,733-point k-mesh for the density of states): 31 s on 16 vCPUs (AMD EPYC)."]}}